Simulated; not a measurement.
{"formula": "KCu2VS4", "space_group": "Ama2", "property": "elastic stiffness", "method": {"name": "r²SCAN, from the stresses under strains of about 1% with the atoms relaxed, at 0 K", "program": "dft", "known_error": "In our tests of r²SCAN on semiconductors and insulators without moments, the bulk modulus was typically 6% from the measured one (167 crystals), and the shear modulus 4%, mostly too high (57)."}, "notes": ["The constants are the independent ones, in Voigt's notation, with x along a and y in the plane of a and b.", "The first three moduli are a polycrystal's, as Hill's means of Reuss's and Voigt's bounds, and they give the sound speeds and the Debye temperature. The hydrostatic bulk modulus is a single crystal's, in the limit of zero pressure. The minimum conductivity is Cahill's estimate of what vibrations alone would carry in the same solid fully disordered, at high temperature, and isn't the crystal's.", "An elastically stable crystal can still have unstable vibrations.", "The remaining notes are on the crystal's structure and ground state.", "r²SCAN puts Cu's and Ag's filled d levels too high, so such a compound's gap is typically 0.6 to 1.1 eV too narrow, and can close."], "structure": {"cell": {"a": 7.345, "b": 17.975, "c": 5.368}, "sites": [["K", "4b", 0.25, 0.1822, 0], ["Cu", "4a", 0, 0, 0.2585], ["Cu", "4b", 0.25, 0.393, 0.2407], ["V", "4b", 0.25, 0.3906, 0.741], ["S", "4b", 0.25, 0.2938, 0.5049], ["S", "4b", 0.25, 0.4923, 0.5063], ["S", "8c", 0.0072, 0.3915, 0.976]], "relaxed_in": "r²SCAN", "starting_structure": "a calculated one from the Materials Project"}, "values": {"bulk_modulus_GPa": 26.2, "shear_modulus_GPa": 12.1, "young_modulus_GPa": 31.6, "poisson_ratio": 0.3, "elastically_stable": true, "elastic_constants_GPa": {"C11": 42.1, "C12": 15.0, "C13": 11.1, "C22": 35.9, "C23": 14.4, "C33": 91.4, "C44": 9.9, "C55": 8.4, "C66": 7.4}, "density_g_per_cm3": 3.24, "hydrostatic_bulk_modulus_GPa": 24.7, "bulk_modulus_bounds_GPa": [24.7, 27.8], "shear_modulus_bounds_GPa": [10.6, 13.7], "universal_anisotropy_index": 1.6, "bulk_over_shear_modulus": 2.16, "young_moduli_along_x_y_z_GPa": [35.5, 29.3, 84.9], "linear_compressibilities_along_x_y_z_per_TPa": [15.4, 19.0, 6.08], "longitudinal_sound_speed_km_per_s": 3.62, "transverse_sound_speed_km_per_s": 1.94, "mean_sound_speed_km_per_s": 2.16, "debye_temperature_K": 229, "minimum_lattice_thermal_conductivity_W_per_m_K": 0.53}, "ground_state": {"method": "r²SCAN", "program": "dft", "energy_above_hull_meV_per_atom": 0, "magnetic_order": "none"}, "run_times": {"this_property": ["r²SCAN relaxation in a fixed cell for the elastic constants, 7 runs (16 atoms, 48 k-points): from 15 s (2 steps) to 42 s (5 steps) on 16 vCPUs (AMD EPYC), summing to 3.2 min."]}}